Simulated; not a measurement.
{"formula": "C8H20Br2CoO6", "space_group": "P-1", "property": "Bader charges", "method": {"name": "r²SCAN+rVV10, with Bader's analysis of the density", "program": "our DFT code", "known_error": "In our tests on over 100 crystals, our DFT code's and VASP's mean charges of an element differed by 0.01 e in the median, and by about 0.3 e at most, in perchlorates, where our DFT code's match a calculation with all the electrons."}, "notes": ["Sites are numbered by element in the order of the structure's list, and are given only where an element's atoms differ by 0.05 e or more.", "A Bader charge is not an oxidation state: in a salt it's usually smaller, and in an alloy it also counts how the atoms share the space.", "Our own script averages the atoms' charges, and gives any maximum of the density on a bond between two like atoms of a non-metal or metalloid to those atoms.", "The remaining notes are on the crystal's structure and ground state.", "Without a U, the gap in r²SCAN+rVV10 of a compound with moments on an open d shell can be several times too narrow.", "r²SCAN+rVV10 can choose the wrong magnetic order, or give one to a crystal that really has none."], "caution": "The crystal's structure or ground state is in some doubt; see the notes after the results.", "structure": {"cell": {"a": 5.716, "b": 6.86, "c": 10.062, "alpha": 99.77, "beta": 102.04, "gamma": 111.76}, "sites": [["Co", "1a", 0, 0, 0], ["H", "2i", 0.1609, 0.2516, 0.7913], ["H", "2i", 0.1609, 0.4851, 0.9023], ["H", "2i", 0.2343, 0.6306, 0.3586], ["H", "2i", 0.2665, 0.9549, 0.2347], ["H", "2i", 0.2637, 0.7418, 0.5379], ["H", "2i", 0.3023, 0.1053, 0.6065], ["H", "2i", 0.3024, 0.2507, 0.4748], ["H", "2i", 0.3539, 0.5693, 0.1493], ["H", "2i", 0.4533, 1.0007, 0.1381], ["H", "2i", 0.4921, 0.3969, 0.2153], ["C", "2i", 0.2729, 0.3886, 0.8852], ["C", "2i", 0.332, 0.7779, 0.447], ["C", "2i", 0.3713, 0.1373, 0.5151], ["C", "2i", 0.4645, 0.4722, 0.1297], ["O", "2i", 0.2495, 0.9374, 0.4042], ["O", "2i", 0.2673, 0.9366, 0.1356], ["O", "2i", 0.3109, 0.2977, 0.0028], ["Br", "2i", 0.0981, 0.817, 0.7875]], "relaxed_in": "r²SCAN+rVV10", "starting_structure": "a measured one from the Crystallography Open Database"}, "values": {"mean_charges_e": {"Co": 1.34, "H": 0.17, "C": 0.45, "O": -1.16, "Br": -0.68}, "charges_of_unlike_sites_e": {"H1": 0.08, "H2": 0.06, "H3": 0.07, "H4": 0.64, "H5": 0.04, "H6": 0.05, "H7": 0.06, "H8": 0.05, "H9": 0.61, "H10": 0.06, "O1": -1.11, "O2": -1.25, "O3": -1.12}, "mean_basin_volumes_Å3": {"Co": 9.9, "H": 5.5, "C": 7.6, "O": 13.6, "Br": 36.2}}, "ground_state": {"method": "r²SCAN+rVV10", "program": "our DFT code", "energy_above_hull_meV_per_atom": 161, "magnetic_order": "ferromagnetic", "kind_of_order_is_decided_in_this_method": false}, "notes_on_the_results": {"notes": ["The basins leave out 3% of the cell, where the density is under 0.001 electrons per bohr³.", "The remaining notes are on the crystal's structure and ground state.", "The magnetic order is undecided, since the lowest states are too close to rank with confidence."]}, "run_times": {"this_property": ["Our DFT code, r²SCAN+rVV10 single point with Bader charges (37 atoms, 140 k-points, spin-polarised): 77 s on 16 vCPUs (AMD EPYC)."]}}